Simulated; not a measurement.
{"formula": "Sr2SnO4", "space_group": "Cmce", "property": "point defect", "of": {"defect": "interstitial O"}, "method": {"name": "r²SCAN supercell at one k-point, searched from several starting structures in PBEsol, relaxed in VASP, given its energies by single points in our DFT code, corrected for its size, and set against HSE06's band edges", "program": "VASP 6.6.1 for the supercells' structures, with our DFT code for their energies, our DFT code for the band edges and the permittivity, and pydefect 0.10.1 for the correction", "known_error": "This sort of defect wasn't checked systematically, but donors' levels deeper than 0.1 eV were 0.4 eV from measured ones on average, and anion vacancies' 0.6 eV; formation energies were 0.5 eV off for Schottky and Frenkel pairs, nearly all in halides, and a like calculation of neutral oxygen vacancies was 0.8 eV off. All those tests but the oxygen vacancies' had VASP's energies for the supercells, and not our DFT code's. The cells weren't relaxed again in our DFT code, which would usually change the energies only slightly. A capture's relaxation and emission peak are more sensitive to that."}, "notes": ["Charges from +2 to −2 were calculated, in a supercell of 84 atoms whose images lie 11.6 Å apart. There, at one mean-value k-point, away from Γ, VASP relaxed 16 defect structures with PBEsol, and then, with r²SCAN, the best at each charge that the defect held. A relaxation stops, often at its first step in the second functional, once it is predicted to gain under 4 meV more in the first or 8 meV in the second, and that gain is counted. One that runs out of steps may have up to 50 meV left. The size correction (after Kumagai and Oba) uses a static permittivity of 11 to 28 by axis.", "The remaining notes are on the crystal's structure and ground state.", "The gap in r²SCAN is typically 20 to 30% too narrow, by our tests."], "caution": "Some of these results are doubtful; see the notes after them.", "structure": {"cell": {"a": 5.719, "b": 12.534, "c": 5.806}, "sites": [["Sr", "8f", 0, 0.1469, 0.4873], ["Sn", "4a", 0, 0, 0], ["O", "8e", 0.25, 0.4834, 0.25], ["O", "8f", 0, 0.1628, 0.0466]], "relaxed_in": "r²SCAN", "starting_structure": "a calculated one from the Materials Project"}, "values": {"host_band_gap_eV": 4.61, "stable_charges": [2, 1, 0, -2], "further_charges_may_be_stable": true, "transition_levels": [{"charges": "+2/+1", "above_valence_band_eV": 0.01, "below_conduction_band_eV": 4.59}, {"charges": "+1/0", "above_valence_band_eV": 1.08, "below_conduction_band_eV": 3.52}, {"charges": "0/-2", "above_valence_band_eV": 2.91, "below_conduction_band_eV": 1.7}], "formation_energy_with_fermi_level_at_valence_band_top_eV": {"+2": 0.58, "+1": 0.6, "0": 1.68, "-1": 4.69, "-2": 7.49}, "formation_energy_with_fermi_level_in_mid_gap_eV": 1.68, "growth_for_these_energies": {"favours_the_defect": "most", "chemical_potentials_from_elements_at_0_K_eV": {"O": -1.1}, "in_equilibrium_with": ["O₂ gas at 1000 K and 1 bar"]}, "opposite_growth": {"chemical_potentials_from_elements_at_0_K_eV": {"O": -3.29}, "in_equilibrium_with": ["elemental Sn", "solid SrO from the Materials Project"], "adds_to_formation_energy_eV": 2.19}, "unpaired_electrons": {"+2": 0, "+1": 1, "0": 0, "-2": 0}, "capture_of_a_carrier": {"charge_before": -2, "captures": "hole", "zero_phonon_line_eV": 2.81, "relaxation_energy_eV": null, "mean_phonon_energy_meV": null, "huang_rhys_factor": null, "classical_barrier_to_nonradiative_capture_eV": null, "emission_peak_if_radiative_eV": null, "emission_width_at_300_K_eV": null}}, "ground_state": {"method": "r²SCAN", "program": "our DFT code", "energy_above_hull_meV_per_atom": 0, "magnetic_order": "none"}, "notes_on_the_results": {"notes": ["Aligned by the mean electrostatic potential, HSE06's valence-band top lies 0.77 eV below r²SCAN's, and its conduction-band bottom 0.15 eV above r²SCAN's, whose gap is 3.68 eV with the supercell's settings. These values leave out spin–orbit coupling, which hardly changes the ground state's gap. Unless it is said below, a deep level stays put while those edges move, so its depth changes by that edge's shift.", "The formation energies and levels are from single points in our DFT code with r²SCAN, at the same k-point, on the structures that VASP relaxed: the perfect cell's and the defect's at charges of +2, +1, 0, −1 and −2. The elements' energies are our DFT code's too, as the chemical potentials are. The structures, the spins, the orbitals that decide which states count and the relaxation that follows a capture are VASP's. So are r²SCAN's own gap and band edges above, and the energy by which the perfect crystal traps a carrier, which therefore compares only roughly with the energies here.", "The level (0/−2) takes more than one electron at once, but there the charge −1 lies 0.10 eV higher, so near that a negative U isn't shown.", "At a charge of −2, it has 4 Sr at 2.30 Å and 2 O at 2.78 Å. At a charge of 0, it has 1 O at 1.52 Å. At a charge of +1, with one unpaired electron and 76% of the atoms' spin on two O, it has 1 O at 1.36 Å. At a charge of +2, it has 2 O at 1.44 to 1.54 Å.", "From its element at 0 K, whatever else that would form, it costs 1.10 eV less.", "At a charge of −2 the defect can capture a hole from the valence-band top, which frees 2.81 eV. The energy that the atoms then give to phonons is uncertain, since before they move the captured carrier may lie partly in a band, so it isn't given, and nor is what follows from it. Any error in HSE06's gap passes into these energies. This capture is at the level (−1/−2), 2.81 eV above the valence-band top and 1.80 eV below the conduction-band bottom. That isn't among the levels above, since the state at a charge of −1 misses being stable by 0.10 eV where it comes nearest. In that state, with one unpaired electron and 90% of the atoms' spin on two O, it has 1 O at 2.27 Å and 4 Sr at 2.35 to 2.60 Å. The hole is taken from its band's edge, though by this method it first traps itself in this crystal, by 0.72 eV, which would lower the zero-phonon line by as much.", "That near the valence-band top, and at so high a charge, (+2/+1) may not lie in the gap at all, given the error of the correction for the cell's size.", "O₂ is taken as no richer than at 1000 K and 1 bar, and all else is at 0 K. With the Fermi level less than 0.86 eV below the conduction-band bottom its energy is below zero, so it would form until it had pushed the Fermi level back.", "The level (+2/+1) lies inside r²SCAN's own valence band, and would leave the gap if it moved with that edge to HSE06's. By this method, the last hole at a charge of +2 is bound hardly more deeply, if at all, than one that traps itself in the perfect crystal, which gains 0.72 eV with its self-interaction avoided. So it may belong or pass to the host, and that charge may not be stable. Each charge's spin was chosen in PBEsol, at a k-point that splits degenerate levels, so a higher one may be the true one. Only its likeliest places were calculated, so a lower one may have been missed. Only the nearest neighbours are listed, so longer bonds may be left out. HSE06 often makes so wide a gap too narrow, by a few tenths of an eV or, in the widest, by over 2 eV, so levels may lie further from one edge or both than is given, and one just inside the true gap may be missed. The edges' error also passes into the formation energies of charged states, and of those with a shallow or localised carrier.", "Another form of this crystal is 1 meV per atom lower, so this one may be unstable to a distortion that this supercell can't hold."]}, "run_times": {"this_property": ["Our DFT code, r²SCAN single point, 7 runs: from 7 s (14 atoms, 48 k-points) to 2.4 min (85 atoms, 1 k-point, spin-polarised, charged cell) on 4 vCPUs, summing to 8.9 min.", "Our DFT code, HSE06 single point with band energies (14 atoms, 36 k-points, bands at 1 k-point): 25 s on 16 vCPUs (AMD EPYC).", "Our DFT code, r²SCAN single point with band energies (14 atoms, 90 k-points, bands at 4 k-points): 12 s on 4 vCPUs (AMD EPYC).", "Our DFT code, r²SCAN DFPT Γ-point phonons, permittivity and Born charges with their ground state (14 atoms, 48 k-points, further k-points of its own for the field's response): 28 s on 16 vCPUs (AMD EPYC).", "pydefect, finite-size charge corrections, 17 runs: 2 to 4 s each on 4 vCPUs (AMD EPYC), summing to 40 s.", "Its runs, timed or not, include those on the perfect crystal, and any on an element, but not those behind its hull of competing phases."]}}